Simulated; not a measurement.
{"fragment": "MeCp", "formula": "C6H7", "abbreviations": {"MeCp": "methylcyclopentadienyl, C6H7"}, "face": "ZrSi₂(021)", "about": "Part of a network of reactions for the thermal atomic layer deposition of ZrSi2 on itself. The slab was cut from the crystal at rev-vdW-DF2's lattice (a = 3.698, b = 14.789, c = 3.674 Å), and is 8.9 Å thick, with its lowest 56% of atoms held and Si outermost. In rev-vdW-DF2 it had the lowest surface energy, by only 2.8%, of 36 endings of 9 low-index faces that aren't polar, each in its smallest cell, at chemical potentials midway between those of the film's equilibria with its two neighbouring solids. In rev-vdW-DF2's tests of this slab with Cl, CO and an adatom, a finer k-mesh than the energies' moved an energy of adsorption by up to 0.02 eV (1.3%), a wider cell (where the site was the same) by 0.03 eV (2.3%), and more held layers by 0.10 eV (7.1%), where the percentages are of those energies' mean size. By rev-vdW-DF2's static energies this ending would take up more Si even at the film's Si-poor limit, so a lone fragment here binds to a face that would probably be partly covered.", "method": "Plane-wave PAW DFT. rev-vdW-DF2 made the structures and vibrations, from starts that learned potentials proposed, and r²SCAN+rVV10, optB88-vdW and RPBE are single points on those structures. optB88-vdW is close kin to rev-vdW-DF2, so their agreement shows little, and RPBE has no dispersion, so it binds large fragments too weakly. A star marks what is adsorbed. Each fragment is alone in its cell on a clean face, where a film that grows is crowded and rough. Energies are electronic, with no zero-point energy unless they say so. The slab is Zr18Si36, with its lowest 30 atoms held, in a cell of 0.92 nm² by 27.5 Å, with a dipole correction. Its k-mesh is 2×2 shifted for structures and 3×3 for energies, which are extrapolated from a Gaussian smearing of 0.2 eV. Each energy had a search for lower electronic states. rev-vdW-DF2's also tested for a magnet, and the other methods have spin only where it found one. Free molecules and solids were relaxed in rev-vdW-DF2 too, in cells and meshes of their own, and each method has one cutoff for them and the slab. Atoms count as bonded within 1.22 times the sum of their covalent radii plus 0.1 Å, and hollows of different stacking aren't told apart. Wavenumbers are with the slab held still, so by the reduced mass the stretch of a bond to one of its atoms is too low, by up to about half where that atom is much the lighter.", "search": "The learned potential PET-MAD relaxed 112 starts, which were made by docking it at random sites. It then tried 96 changes to the lowest. Another learned potential relaxed 144 more starts. DFT relaxed 5 of the proposed structures.", "known_errors": ["Against 9 binding energies of H, O and small molecules on Ru, Rh and Ir, derived from measurements, the mean absolute error was 0.33 eV (29% of the mean size) in rev-vdW-DF2, 0.49 (43%) in r²SCAN+rVV10, 0.33 (29%) in optB88-vdW and 0.29 (25%) in RPBE. In rev-vdW-DF2, all of them were too strong. RPBE's error is mostly that of NH₃ and two alkanes, which it binds too weakly or not at all. In rev-vdW-DF2, 7 differences between them of over 0.2 eV (0.61 on average) were 25% off, and 100% had the right sign. So rev-vdW-DF2 missed our pass mark (0.2 eV and 25%, with differences under 50% off and 85% right in sign). Trends between faces are barely tested. No measured case had a halogen, a precursor or a large ligand, or was on Mo or a compound.", "A random 75 early fragments were searched again, about three times as hard and from another seed. In rev-vdW-DF2 that found a state over 0.1 eV lower (3% of a mean formation energy) in 6 of them, by at most 0.8 eV. The larger ones among them had had about 50 to 65 starts on PET-MAD, where later ones have 112."], "first_starts_that_became_something_else_on_PET-MAD": {"cyclo[C(CH3)CHCCHCH]* + H*": 1}, "formation_energy_eV": {"reaction": "6 CH4(g) → (MeCp)* + 8.5 H2(g)", "rev-vdW-DF2": 5.39, "r²SCAN+rVV10": 6.14, "optB88-vdW": 5.34, "RPBE": 7.21, "range": "1.87 eV, 31% of their mean size (0.80 eV without RPBE)", "signs": "agree"}, "in_rev-vdW-DF2": {"bonded": "C to 1 Zr; C to 1 Si", "bonds_to_the_slab_Å": {"C8–Zr(s)": [2.8], "C10–Si(s)": [1.98]}, "own_bonds_Å": {"C1–C5": 1.49, "C5–C6": 1.45, "C6–C8": 1.39, "C8–C10": 1.48, "C5–C12": 1.37, "C10–C12": 1.47}, "bader_charge_e": -0.64, "bader_charges_e": {"C1": 0.03, "C5": -0.01, "C6": -0.1, "C8": -0.17, "C10": -0.53, "C12": -0.06}, "work_function_eV": {"clean": 4.95, "with_it": 4.3}, "d_band_centre_of_the_bonded_atoms_when_clean_eV": 1.31, "largest_move_of_a_slab_atom_Å": 0.22, "poses_and_their_eV_above_it_on_the_structures_mesh": [["C to 1 Zr; C to 1 Si", 0.0], ["C to 1 Zr; C to 1 Si", 0.05], ["C to 1 Si; C to 1 Zr", 0.12], ["C to 1 Zr; C to 1 Si", 0.12], ["C to 1 Si (×2); C to 1 Si and 1 Zr", 0.33]], "structure_Å": "C1 0.00 0.00 2.84; H2 1.06 0.16 3.08; H3 -0.30 0.78 2.11; H4 -0.60 0.18 3.74; C5 -0.24 -1.36 2.29; C6 -1.55 -1.90 1.96; H7 -2.50 -1.42 2.17; C8 -1.40 -3.19 1.47; H9 -2.18 -3.93 1.33; C10 0.05 -3.51 1.42; H11 0.37 -4.49 1.80; C12 0.70 -2.32 2.00; H13 1.78 -2.22 2.14; Zr(s) -2.02 -2.01 -0.99; Si(s) 0.33 -3.59 -0.54"}, "run_times": ["a search for a fragment's poses with the learned potential PET-MAD (67 atoms): 365 s on 16 vCPUs (AMD EPYC).", "relaxations with a learned potential, and not DFT (67 atoms): 22 s on one shared H100.", "rev-vdW-DF2 relaxation of a slab, 6 runs (54 to 67 atoms): 18 to 221 s each on 16 vCPUs (AMD EPYC, Intel Xeon).", "rev-vdW-DF2 single point on a slab, with a search for lower electronic states, 3 runs (54 to 67 atoms): 10 to 330 s each on 16 vCPUs (AMD EPYC, Intel Xeon).", "r²SCAN+rVV10 single point on a slab, with a search for lower electronic states, 2 runs (54 to 67 atoms): 71 to 227 s each on 16 vCPUs (AMD EPYC, Intel Xeon).", "optB88-vdW single point on a slab, with a search for lower electronic states, 2 runs (54 to 67 atoms): 31 to 75 s each on 16 vCPUs (AMD EPYC, Intel Xeon).", "RPBE single point on a slab, with a search for lower electronic states, 2 runs (54 to 67 atoms): 25 to 42 s each on 16 vCPUs (AMD EPYC, Intel Xeon).", "rev-vdW-DF2 force constants of an adsorbate by finite differences in the DFT code, 3 runs (67 atoms): 226 to 831 s each on 16 vCPUs (AMD EPYC, Intel Xeon)."]}